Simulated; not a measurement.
{"material": "amorphous SiO₂/largely crystalline HfO₂ with an oxide layer of 50% Ca and 50% Ta", "family": "dipole layers between amorphous silica and largely crystalline hafnia", "design": {"dopant": "Ta", "codopant": "Ca", "share": 50}, "added_cations_1e14_per_cm2": {"Ca": 3.63, "Ta": 3.63}, "method": "Learned potentials made this structure. NEP89 quenched the two films, and PET-MAD relaxed them, and then, with every mass set to 25 u, melted the middle of the stack at 5000 K, held it at 3200 K for 4.5 ps, cooled it to 1400 K in 9 ps and then to 100 K, and relaxed it. r²SCAN at 500 eV (PAW, Γ point, dipole correction) then relaxed it for up to 12 steps, towards 0.12 eV/Å. Atoms tagged 0 stayed where the potentials put them, and those tagged 2 moved as one body. The undoped stacks' and crystalline oxides' values were calculated beforehand in the DFT code, with the same PAW files. A threshold shift is the vacuum step of a blank, which is the same stack with a layer of HfO₂, less this stack's.", "check_against_measurements": "This method missed its check: for six elements, differences between mean shifts were 0.32 V off, where 0.25 was allowed and predicting no change gives 0.44. That supports a large change's direction, and not its size. The other quantities are unchecked. No measured shift was compared for Ca.", "limits": "There is no silicon channel, gate metal or fixed charge, and the layer was put at the interface by hand. The potentials have no explicit long-range electrostatics. PET-MAD's energies favour large dipoles more than r²SCAN's do, so it probably exaggerates differences between layers. The slab's free faces can set its gap. The melt's height is fixed by an assumed volume for each oxide, which the added thickness mostly repeats.", "note": "This is one small glass. Its step scatters from glass to glass by 0.6 to 1.2 V, depending on the layer, so only the mean of many is a prediction. A state's shares are as the DFT code divides it among the atoms, and another division would give other shares.", "zero_of_the_shifts": "The blank only adds HfO₂ to HfO₂, which should shift nothing, yet its vacuum step lies 0.26 ± 0.05 V from that of the stack with no layer, for an unknown cause. So the zero of these shifts is unsure by about that much, and those from the blank were mostly more negative than the measured ones.", "threshold_shift_of_all_cells_V": {"mean": -0.554, "standard_error": 0.076, "cells": 128, "mean_from_the_stack_with_no_layer": -0.289}, "r2SCAN": {"vacuum_step_hafnia_less_silica_eV": -1.121, "slab_gap_eV": 4.081, "highest_filled_state_shares": {"O": 0.95, "Si": 0.0, "Hf": 0.05, "Ca": 0.0, "Ta": 0.0}, "lowest_empty_state_shares": {"O": 0.36, "Si": 0.01, "Hf": 0.03, "Ca": 0.02, "Ta": 0.59}, "threshold_shift_V": -0.569, "largest_force_left_eV_per_angstrom": 0.168, "dopants": {"Ca": {"effective_coordination_number": 4.81, "oxygen_bond_angstrom": 2.394, "share_of_its_oxygens_on_Si": 0.38, "share_of_its_oxygens_on_Hf": 0.56}, "Ta": {"effective_coordination_number": 4.39, "oxygen_bond_angstrom": 1.888, "share_of_its_oxygens_on_Si": 0.38, "share_of_its_oxygens_on_Hf": 0.31}}, "Si_O_Si_bridges": 42, "oxygens_on_one_Si": 12, "O_O_bonds": 0}, "structure_from_the_learned_potentials": {"cell_angstrom": [10.5, 10.5, 29.0], "elements": "O O O O O O O O O Si O O Si Si O Si Si Si O O O O O O O Si O O O O O Si O O O O O O O O O O Si Si Si O Si O O O Si O O O Si Si O O Si Si Si O Si O Si Si O O Si O Si Si O Hf O O O O O O O Hf Hf O O O Hf Hf O Hf O O O Hf Hf O Hf O O O Hf O O O O O O Hf O O O O Hf O O Hf O Hf Hf O O O O Hf O Hf O O O O O Hf O Hf Hf O Hf Hf O Hf O Hf O O O Ca O O O Ca Ta O O O O O O Ca Ca O O Ta O O Ta Ta", "tags": "1001000100101011101011011101100011011110001100100000001011101111101100002221211212211121211222111111121212112122211111221221121112222212212221221111111111111111111111", "positions_angstrom": [[2.398, 2.637, 10.136], [7.977, 2.748, 6.838], [0.426, 9.484, 7.42], [2.16, 8.474, 14.561], [2.584, 2.646, 5.71], [4.185, 0.449, 6.171], [9.515, 9.741, 5.233], [1.864, 5.958, 9.934], [2.039, 4.202, 7.737], [7.746, 1.691, 8.033], [0.824, 9.745, 12.579], [6.371, 1.012, 7.576], [2.411, 1.161, 9.463], [0.568, 9.525, 5.794], [8.438, 3.859, 14.517], [5.369, 5.284, 9.668], [1.857, 7.446, 10.593], [9.56, 9.828, 8.208], [9.482, 0.928, 11.404], [1.297, 8.131, 5.296], [8.73, 6.344, 9.897], [3.829, 0.364, 9.798], [8.597, 4.931, 5.596], [0.26, 7.669, 10.831], [7.733, 2.205, 9.557], [1.708, 3.16, 11.561], [0.085, 3.268, 6.208], [9.329, 9.042, 16.663], [5.883, 6.714, 10.267], [8.351, 9.051, 7.452], [9.152, 0.88, 8.038], [5.559, 10.349, 6.829], [5.126, 4.255, 13.753], [8.237, 7.206, 15.314], [2.138, 6.81, 7.472], [1.199, 0.316, 10.146], [9.356, 9.208, 9.658], [7.871, 8.166, 11.394], [0.326, 3.94, 11.456], [9.245, 4.48, 8.18], [2.243, 1.184, 7.863], [7.773, 6.522, 7.547], [7.915, 8.219, 16.505], [2.21, 8.956, 13.045], [9.147, 3.828, 6.672], [1.614, 5.299, 5.414], [4.455, 3.734, 12.34], [8.038, 7.598, 5.211], [1.598, 0.23, 5.461], [6.657, 4.666, 8.807], [1.607, 3.85, 6.218], [4.051, 5.562, 8.73], [10.165, 6.702, 6.576], [6.602, 9.758, 5.69], [8.098, 1.759, 11.079], [1.216, 6.734, 6.137], [1.354, 1.755, 12.342], [5.813, 7.49, 12.911], [4.307, 9.312, 9.478], [2.69, 1.112, 6.293], [6.277, 7.799, 11.417], [2.421, 7.624, 12.09], [9.178, 7.8, 10.461], [2.98, 8.359, 9.677], [0.534, 0.54, 11.636], [8.066, 5.465, 8.728], [5.105, 4.362, 10.989], [8.184, 3.129, 11.913], [8.619, 6.443, 6.175], [5.19, 9.317, 8.061], [2.451, 5.576, 8.485], [8.099, 9.102, 5.841], [5.525, 4.003, 21.972], [4.055, 7.504, 23.359], [2.759, 2.257, 23.734], [6.914, 5.819, 20.027], [5.202, 9.253, 23.785], [0.61, 4.131, 14.08], [9.741, 3.988, 18.175], [8.054, 4.005, 21.782], [7.05, 3.93, 18.134], [6.641, 5.753, 22.263], [1.391, 2.256, 22.259], [1.695, 2.291, 20.116], [9.471, 5.685, 20.033], [1.693, 0.483, 18.162], [1.392, 9.255, 22.257], [0.444, 5.722, 18.505], [10.453, 2.253, 23.786], [3.061, 0.479, 19.618], [5.711, 5.582, 16.095], [2.76, 9.258, 23.732], [2.758, 5.76, 23.733], [4.055, 0.503, 23.362], [8.343, 3.995, 19.706], [4.199, 2.309, 19.78], [3.086, 4.006, 19.61], [4.732, 7.566, 18.082], [5.928, 2.492, 16.163], [4.228, 5.703, 19.68], [5.714, 9.39, 18.338], [2.805, 7.505, 21.775], [1.648, 9.268, 20.112], [5.2, 5.753, 23.785], [9.718, 0.614, 18.176], [8.009, 5.756, 23.738], [6.915, 9.226, 20.006], [5.708, 2.225, 18.402], [0.275, 4.006, 21.973], [7.39, 7.368, 17.928], [0.276, 7.506, 21.972], [10.453, 9.255, 23.785], [9.306, 7.505, 23.365], [9.926, 7.404, 18.367], [9.451, 2.271, 20.0], [5.757, 5.788, 18.288], [1.82, 7.611, 18.107], [0.32, 9.297, 18.415], [4.054, 4.003, 23.363], [8.055, 0.505, 21.78], [9.438, 9.285, 19.908], [8.011, 2.257, 23.74], [8.056, 7.504, 21.78], [0.419, 2.204, 18.507], [1.726, 5.704, 20.084], [6.642, 2.255, 22.265], [4.19, 9.281, 19.832], [5.851, 10.473, 13.854], [4.522, 0.509, 18.041], [2.805, 0.505, 21.776], [5.527, 0.505, 21.972], [9.308, 0.504, 23.363], [0.276, 0.505, 21.968], [1.39, 5.757, 22.259], [3.129, 7.551, 19.576], [5.202, 2.254, 23.789], [6.643, 9.255, 22.262], [8.331, 0.543, 19.685], [5.529, 7.504, 21.971], [9.305, 4.004, 23.366], [8.01, 9.258, 23.737], [8.424, 7.449, 19.726], [2.802, 4.005, 21.778], [10.452, 5.755, 23.787], [8.996, 5.882, 12.765], [7.095, 5.855, 14.062], [6.487, 9.046, 16.371], [6.865, 0.794, 11.467], [3.038, 3.609, 15.498], [4.857, 8.658, 14.709], [5.189, 0.343, 12.263], [1.799, 3.933, 18.023], [0.236, 2.459, 16.345], [3.52, 9.888, 12.742], [4.508, 4.015, 17.784], [4.612, 2.122, 12.349], [2.865, 4.014, 12.321], [0.055, 7.58, 15.236], [8.332, 2.648, 16.332], [6.889, 2.261, 20.133], [7.048, 0.669, 18.127], [9.472, 4.172, 12.935], [5.366, 9.129, 10.799], [0.621, 5.657, 16.373], [4.883, 3.937, 15.729], [1.194, 3.952, 15.809]]}, "structure_after_r2SCAN": {"cell_angstrom": [10.5, 10.5, 29.0], "elements": "O O O O O O O O O Si O O Si Si O Si Si Si O O O O O O O Si O O O O O Si O O O O O O O O O O Si Si Si O Si O O O Si O O O Si Si O O Si Si Si O Si O Si Si O O Si O Si Si O Hf O O O O O O O Hf Hf O O O Hf Hf O Hf O O O Hf Hf O Hf O O O Hf O O O O O O Hf O O O O Hf O O Hf O Hf Hf O O O O Hf O Hf O O O O O Hf O Hf Hf O Hf Hf O Hf O Hf O O O Ca O O O Ca Ta O O O O O O Ca Ca O O Ta O O Ta Ta", "tags": "1001000100101011101011011101100011011110001100100000001011101111101100002221211212211121211222111111121212112122211111221221121112222212212221221111111111111111111111", "positions_angstrom": [[2.397, 2.635, 10.131], [7.977, 2.748, 6.838], [0.426, 9.484, 7.42], [2.461, 8.764, 14.445], [2.584, 2.646, 5.71], [4.185, 0.449, 6.171], [9.515, 9.741, 5.233], [1.872, 5.982, 9.934], [2.039, 4.202, 7.737], [7.746, 1.691, 8.033], [0.767, 9.775, 12.642], [6.371, 1.012, 7.576], [2.417, 1.162, 9.461], [0.568, 9.525, 5.794], [8.532, 3.995, 14.411], [5.374, 5.317, 9.646], [1.862, 7.479, 10.575], [9.56, 9.828, 8.208], [9.467, 0.902, 11.388], [1.297, 8.131, 5.296], [8.752, 6.368, 9.858], [3.864, 0.413, 9.712], [8.597, 4.931, 5.596], [0.265, 7.678, 10.849], [7.684, 2.146, 9.571], [1.688, 3.186, 11.524], [0.085, 3.268, 6.208], [9.368, 9.795, 16.343], [5.88, 6.742, 10.257], [8.351, 9.051, 7.452], [9.152, 0.88, 8.038], [5.559, 10.349, 6.829], [5.123, 4.585, 13.6], [8.321, 7.838, 15.081], [2.138, 6.81, 7.472], [1.221, 0.316, 10.178], [9.387, 9.205, 9.65], [7.856, 8.218, 11.342], [0.308, 3.96, 11.349], [9.245, 4.48, 8.18], [2.243, 1.184, 7.863], [7.773, 6.522, 7.547], [7.994, 8.878, 16.255], [2.295, 9.113, 12.904], [9.147, 3.828, 6.672], [1.614, 5.299, 5.414], [4.447, 3.847, 12.3], [8.038, 7.598, 5.211], [1.598, 0.23, 5.461], [6.657, 4.666, 8.807], [1.607, 3.85, 6.218], [4.051, 5.562, 8.73], [10.165, 6.702, 6.576], [6.602, 9.758, 5.69], [8.082, 1.735, 11.094], [1.216, 6.734, 6.137], [1.285, 1.818, 12.353], [5.813, 7.586, 12.891], [4.304, 9.342, 9.466], [2.69, 1.112, 6.293], [6.263, 7.857, 11.392], [2.439, 7.704, 12.067], [9.179, 7.808, 10.465], [2.97, 8.394, 9.646], [0.519, 0.565, 11.645], [8.066, 5.465, 8.728], [5.075, 4.362, 10.911], [8.195, 3.125, 11.878], [8.619, 6.443, 6.175], [5.19, 9.317, 8.061], [2.451, 5.576, 8.485], [8.099, 9.102, 5.841], [5.553, 4.79, 21.696], [4.084, 8.291, 23.083], [2.788, 3.044, 23.458], [6.923, 6.644, 19.791], [5.23, 10.04, 23.509], [0.601, 4.711, 13.855], [9.768, 4.768, 17.963], [8.083, 4.792, 21.506], [6.975, 4.784, 17.961], [6.67, 6.54, 21.987], [1.419, 3.044, 21.984], [1.721, 3.076, 19.847], [9.485, 6.464, 19.779], [1.701, 1.266, 17.926], [1.42, 10.042, 21.981], [0.427, 6.455, 18.237], [10.481, 3.04, 23.51], [3.091, 1.272, 19.36], [5.605, 6.301, 15.795], [2.789, 10.045, 23.456], [2.787, 6.547, 23.457], [4.083, 1.291, 23.086], [8.354, 4.771, 19.434], [4.225, 3.098, 19.558], [3.098, 4.78, 19.34], [4.76, 8.361, 17.692], [5.939, 3.169, 15.993], [4.241, 6.508, 19.385], [5.729, 10.192, 18.054], [2.834, 8.292, 21.499], [1.682, 10.036, 19.843], [5.228, 6.54, 23.509], [9.692, 1.382, 17.85], [8.038, 6.544, 23.463], [6.945, 10.006, 19.691], [5.731, 3.026, 18.17], [0.303, 4.793, 21.697], [7.481, 7.994, 17.642], [0.304, 8.293, 21.696], [10.482, 10.042, 23.509], [9.334, 8.292, 23.089], [9.982, 8.181, 18.108], [9.469, 3.022, 19.736], [5.782, 6.547, 18.047], [1.88, 8.507, 17.763], [0.382, 10.065, 18.162], [4.082, 4.79, 23.087], [8.084, 1.292, 21.504], [9.474, 10.068, 19.632], [8.04, 3.044, 23.464], [8.085, 8.291, 21.505], [0.412, 2.974, 18.256], [1.749, 6.512, 19.78], [6.671, 3.043, 21.989], [4.22, 10.044, 19.541], [5.465, 10.431, 13.854], [4.541, 1.31, 17.813], [2.833, 1.293, 21.5], [5.555, 1.293, 21.697], [9.336, 1.291, 23.087], [0.305, 1.292, 21.693], [1.419, 6.544, 21.983], [3.137, 8.345, 19.266], [5.23, 3.041, 23.513], [6.671, 10.042, 21.986], [8.352, 1.305, 19.414], [5.557, 8.291, 21.696], [9.333, 4.792, 23.09], [8.039, 10.045, 23.462], [8.462, 8.217, 19.461], [2.831, 4.793, 21.502], [10.481, 6.543, 23.511], [8.853, 5.978, 12.515], [7.275, 6.193, 14.054], [6.617, 9.76, 16.174], [6.888, 0.775, 11.59], [2.996, 4.264, 15.308], [4.818, 8.566, 14.942], [5.107, 0.438, 12.223], [1.788, 4.683, 17.769], [0.234, 3.111, 16.129], [3.315, 10.173, 12.256], [4.475, 4.748, 17.563], [4.683, 2.252, 12.422], [2.841, 4.048, 12.276], [0.142, 8.295, 15.001], [8.372, 2.245, 15.894], [6.931, 3.014, 19.859], [7.082, 1.452, 17.818], [9.44, 4.32, 12.787], [5.36, 9.172, 10.766], [0.616, 6.372, 16.11], [4.835, 4.572, 15.544], [1.152, 4.625, 15.593]]}, "run_times": ["melt and quench of 2 cells with the learned potential PET-MAD, 64 runs (166 atoms): 2,098 to 5,606 s each on 4 vCPUs (AMD EPYC, Intel Xeon).", "r²SCAN relaxation, 128 runs (166 atoms): 123 to 838 s each on 16 vCPUs (AMD EPYC, Intel Xeon).", "HSE06 single point, 4 runs (166 atoms): 647 to 908 s each on 16 vCPUs (AMD EPYC, Intel Xeon)."]}